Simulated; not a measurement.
{"formula": "Hf4ZrC5", "space_group": "I4/m", "property": "Bader charges", "method": {"name": "r²SCAN, with Bader's analysis of the density", "program": "our DFT code", "known_error": "In our tests on over 100 crystals, our DFT code's and VASP's mean charges of an element differed by 0.01 e in the median, and by about 0.3 e at most, in perchlorates, where our DFT code's match a calculation with all the electrons."}, "notes": ["A Bader charge is not an oxidation state: in a salt it's usually smaller, and in an alloy it also counts how the atoms share the space.", "Our own script averages the atoms' charges, and gives any maximum of the density on a bond between two like atoms of a non-metal or metalloid to those atoms.", "Electrons between the atoms, as in an electride, count as an atom's unless the density has a maximum there.", "The values leave out spin–orbit coupling."], "structure": {"cell": {"a": 7.36, "c": 4.654}, "sites": [["Hf", "8h", 0.1998, 0.3997, 0], ["Zr", "2a", 0, 0, 0], ["C", "2b", 0, 0, 0.5], ["C", "8h", 0.1007, 0.6982, 0]], "relaxed_in": "r²SCAN", "starting_structure": "a calculated one from the Alexandria database"}, "values": {"mean_charges_e": {"Hf": 2.06, "Zr": 2.01, "C": -2.05}, "mean_basin_volumes_Å3": {"Hf": 11.2, "Zr": 11.2, "C": 14.0}}, "ground_state": {"method": "r²SCAN", "program": "our DFT code", "energy_above_hull_meV_per_atom": 3, "magnetic_order": "none"}, "run_times": {"this_property": ["Our DFT code, r²SCAN single point with Bader charges (10 atoms, 768 k-points): 30 s on 4 vCPUs (AMD EPYC)."]}}